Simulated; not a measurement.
{"formula": "Cs2Pt", "space_group": "P6_3/mmc", "property": "Bader charges", "method": {"name": "r²SCAN, with Bader's analysis of the density", "program": "our DFT code", "known_error": "In our tests on over 100 crystals, our DFT code's and VASP's mean charges of an element differed by 0.01 e in the median, and by about 0.3 e at most, in perchlorates, where our DFT code's match a calculation with all the electrons."}, "notes": ["Sites are numbered by element in the order of the structure's list, and are given only where an element's atoms differ by 0.05 e or more.", "A Bader charge is not an oxidation state: in a salt it's usually smaller, and in an alloy it also counts how the atoms share the space.", "Our own script averages the atoms' charges, and gives any maximum of the density on a bond between two like atoms of a non-metal or metalloid to those atoms.", "The values leave out spin–orbit coupling.", "The remaining notes are on the crystal's structure and ground state.", "A real form can lie above another if it is made at high pressure or temperature. DFT can also misrank two forms, as r²SCAN puts rutile above anatase, and hcp Co above bcc.", "In an intermetallic compound, boride, carbide or silicide of a transition metal, the gap in r²SCAN can be too wide as well as too narrow.", "With spin–orbit coupling a gap in r²SCAN is usually too narrow, so it needn't be nearer the real one than the gap without."], "structure": {"cell": {"a": 5.776, "c": 7.898}, "sites": [["Cs", "2a", 0, 0, 0], ["Cs", "2c", "1/3", "2/3", 0.25], ["Pt", "2d", "1/3", "2/3", 0.75]], "relaxed_in": "r²SCAN", "starting_structure": "a calculated one from the Materials Project"}, "values": {"mean_charges_e": {"Cs": 0.68, "Pt": -1.36}, "charges_of_unlike_sites_e": {"Cs1": 0.71, "Cs2": 0.66}, "mean_basin_volumes_Å3": {"Cs": 34.8, "Pt": 44.4}}, "ground_state": {"method": "r²SCAN", "program": "our DFT code", "energy_above_hull_meV_per_atom": 66, "magnetic_order": "none"}, "notes_on_the_results": {"notes": ["The remaining notes are on the crystal's structure and ground state.", "Another structure of this formula, one from our own calculations in space group Pnma, lies 35 meV per atom below the crystal."]}, "run_times": {"this_property": ["Our DFT code, r²SCAN single point with Bader charges (6 atoms, 245 k-points): 8 s on 4 vCPUs (AMD EPYC)."]}}